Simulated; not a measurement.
{"formula": "Sr3SbP", "space_group": "Pnma", "property": "Mössbauer parameters", "of": {"nucleus": "121Sb"}, "method": {"name": "r²SCAN+rVV10", "program": "dft", "known_error": "In our tests its isomer shifts missed 16 measured ones by 0.5 mm/s on average, and its quadrupole couplings missed 83 measured ones of various elements, three of them Sb's, by 10% in the median."}, "notes": ["The parameters are for atoms at rest. Velocities are for the γ ray of 37.13 keV. The coupling is eQVzz, for the ground level's tabulated quadrupole moment Q of −543 mb (Stone, IAEA, INDC(NDS)-0833, 2021).", "The isomer shift is against InSb, from the density at the nucleus by a straight line that is fitted to the measured shifts of 16 sites. In our tests that line put InSb itself at +0.47 mm/s, and not at zero. How well it ranks similar crystals hasn't been tested.", "Spin–orbit coupling is left out, which can move the gradients at and beside Sb. In our tests it moved some heavy elements' by next to nothing, and Bi's in Bi₂Se₃ by over half.", "The remaining notes are on the crystal's structure and ground state.", "The gap in r²SCAN+rVV10 is typically 20 to 30% too narrow, by our tests."], "caution": "The crystal's structure or ground state is in some doubt; see the notes after the results.", "values": {"sites": {"Sb": {"isomer_shift_mm_per_s": 1.19, "quadrupole_coupling_mm_per_s": 2.2, "Vzz_1e21_V_per_m2": -5.02, "asymmetry": 0.27, "Vzz_axis": "at 21° to its shortest bond (to Sr)"}}}, "structure": {"cell": {"a": 8.293, "b": 11.159, "c": 7.808}, "sites": [["Sr", "4c", 0.0502, 0.25, 0.117], ["Sr", "8d", 0.1942, 0.0588, 0.6906], ["Sb", "4c", 0.428, 0.25, 0.9783], ["P", "4a", 0, 0, 0]], "relaxed_in": "r²SCAN+rVV10", "starting_structure": "a guess, made by putting other elements into another crystal's structure, and relaxing or resizing it with learned potentials"}, "ground_state": {"method": "r²SCAN+rVV10", "program": "dft", "energy_above_hull_meV_per_atom": 0, "magnetic_order": "none"}, "notes_on_the_results": {"notes": ["By Löwdin's projections, Sb's valence shell holds 1.50 s and 4.06 p electrons, of which the p orbital along the axis of Vzz holds 1.37 electrons, and the two across it 1.35 each on average. These counts move charge from anions to cations, so they compare only between sites with like neighbours, and to about 0.03 electron. In our tests an imbalance of under 0.2 electron followed the gradient poorly. In a few test crystals an s electron was worth about −19 mm/s of shift, and a p electron +1.", "The remaining notes are on the crystal's structure and ground state.", "Learned potentials relaxed some other structures of this formula and put them higher, and DFT didn't calculate them, so one may still be lower."]}, "run_times": {"this_property": ["r²SCAN+rVV10 single point with electric field gradients (20 atoms, 72 k-points): 17 s on 16 vCPUs (AMD EPYC).", "r²SCAN+rVV10 single point (20 atoms, 72 k-points): 17 s on 16 vCPUs (AMD EPYC).", "Together these used 9.1 vCPU-minutes."]}}